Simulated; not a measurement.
{"conductor": "TaN (WC type)", "space_group": "P-6m2 (187)", "shape": "a free-standing wire along [10-10]", "atoms_in_the_bare_cut's_repeat": "Ta10N10", "nominal_diameter_nm_at_r²SCAN's_lattice": 0.73, "series": ["The wires of TaN (WC type) along [10-10]", "Conductors' bare wires of about 0.8 nm in diameter"], "about": "The ballistic conductance counts the channels that are open along the current, with the atoms at rest. It's the most that this perfect periodic structure could pass, with ideal contacts, and isn't a resistivity: a real line conducts far less once it's longer than a mean free path, and roughness can scatter its surface's states most.", "method": "Plane-wave PAW DFT in VASP, in r²SCAN, PBEsol and RPBE, at 450 eV, with the datasets N and Ta_pv, about 11 Å of vacuum and no dipole correction. The structure is r²SCAN's, and in PBEsol and RPBE it's scaled evenly to that method's own bulk volume, without being relaxed again. The self-consistent run, which gives the work function, has a Gaussian smearing of 0.06 eV, and k-points that span 60 Å or more. In its fixed potential we took the bands and their slopes at 49 k-points in r²SCAN, on a mesh that is 4 times as fine near the Fermi level. Our own script then continued each level linearly across its cell of that mesh, found the chemical potential at 300 K, and averaged the number of open channels over the electrons' energies. The bulk's values are calculated likewise, along the same direction. The nominal diameter and cross-section are those of a cylinder that holds the conductor's atoms at the bulk's mean volume for an atom. The excess energy is at 0 K, over as much of the bulk crystal as its atoms make. 1 fΩ m² is 10⁻¹⁵ Ω m², and one quantum is 77.5 µS.", "structure_found_by": "Of the round cuts of about this diameter through the crystal, we took the one that breaks the fewest bonds for its girth and keeps near the formula, by a count of bonds and not by DFT. It keeps r²SCAN's bulk lattice along its axis, in the shortest repeat. PBEsol relaxed all its atoms, both as cut and from a shaken start with no symmetry. The shaken one ended no lower, to within 7 meV, so r²SCAN then relaxed the other. Longer repeats and other packings weren't searched, so it needn't be the lowest form, and a real wire might reconstruct or break up. r²SCAN's relaxation has 0.1 eV of smearing, and k-points that span 40 Å or more. With those it also tried a start with parallel moments and one with mixed signs. The cell is 0.205 eV lower with moments, so it was relaxed again with them, and the other methods start from those. Each method's final run also started from larger moments, whose state is taken, with no further relaxation, if it's over 3 meV lower. r²SCAN was also searched again with its final run's settings, from parallel and mixed moments, and the lowest settled state is taken if it's over 3 meV lower, in that method alone and with no further relaxation. Another magnetic order may be lower still.", "tests": "Our sums gave free electrons' exact conductance within 1% in one, two and three dimensions, but they can miscount at a node or a small gap, usually upwards, unless the mesh there is very fine. Several metals' bulk conductances are within about 1% of those that a second code, our DFT code, gave by another method, and CoSi's and CuAl2's within 3%. A finer mesh moved most tested bulks' by at most about 1%. In six wires, of Cu, Ru, Mo, NiAl, CoSi and NbAs, a cutoff of 600 eV, 5 Å more vacuum or denser k-points in the self-consistent run moved r²SCAN's conductance by at most 1.3%, its excess energy by 0.2% and its work function by 0.09 eV (2%). Two other settings matter more. ", "lab_check": "The conductance hasn't been checked against measurements. The work functions missed our check, on 24 clean faces of ten elements, in films of 1.5 nm or more, against Derry, Kern and Worth's recommended values (as arXiv:1902.07811 quotes them). On average r²SCAN's were 0.28 eV (5.9%) off, PBEsol's 0.20 eV (4.2%) and RPBE's 0.41 eV (8.7%), mostly too low, where our mark was 5%. Their changes between faces were 38 to 43% off, against a mark of 35%, though about 89% had the right sign.", "doubts": ["Some of these results are doubtful; see the notes after them."], "results": {"r²SCAN": {"ballistic_conductance_along": {"[10-10]": {"in_quanta_of_2e2_over_h": 0.0758, "per_area_of_the_cross_section_per_fOhm_m2": 0.0139, "the_bulk's_per_fOhm_m2": 0.0358, "over_the_bulk's": 0.387, "quanta_with_the_chemical_potential_shifted_by_eV": {"-0.2": 1.39, "-0.1": 0.664, "+0.1": 0.422, "+0.2": 0.606}, "conductivity_over_the_bulk's_if_all_states_had_one_lifetime": 0.152}}, "gap_eV": 0.15, "density_of_states_at_the_chemical_potential_per_eV_and_atom_of_the_conductor": 0.0236, "the_bulk's_density_of_states": 0.0277, "work_function_eV": 4.06, "excess_energy_eV_per_atom": 1.234, "excess_energy_per_nominal_surface_J_m2": 3.37, "moments_in_the_atoms'_spheres_muB": {"least": -0.12, "most": 0.45, "sum": 0.99}}, "PBEsol": {"lengths_scaled_by": 0.9952, "ballistic_conductance_along": {"[10-10]": {"in_quanta_of_2e2_over_h": 0.446, "per_area_of_the_cross_section_per_fOhm_m2": 0.0824, "the_bulk's_per_fOhm_m2": 0.0464, "over_the_bulk's": 1.78, "quanta_with_the_chemical_potential_shifted_by_eV": {"-0.2": 1.4, "-0.1": 1.36, "+0.1": 0.988, "+0.2": 0.992}, "percent_in_the_up_spin": 52, "conductivity_over_the_bulk's_if_all_states_had_one_lifetime": 0.523}}, "gap_eV": 0.08, "density_of_states_at_the_chemical_potential_per_eV_and_atom_of_the_conductor": 0.221, "the_bulk's_density_of_states": 0.0345, "work_function_eV": 4.04, "excess_energy_eV_per_atom": 1.289, "excess_energy_per_nominal_surface_J_m2": 3.55, "moments_in_the_atoms'_spheres_muB": {"least": -0.03, "most": 0.3, "sum": 0.95}}, "RPBE": {"lengths_scaled_by": 1.0087, "ballistic_conductance_along": {"[10-10]": {"in_quanta_of_2e2_over_h": 0.313, "per_area_of_the_cross_section_per_fOhm_m2": 0.0562, "the_bulk's_per_fOhm_m2": 0.0413, "over_the_bulk's": 1.36, "quanta_with_the_chemical_potential_shifted_by_eV": {"-0.2": 1.4, "-0.1": 1.28, "+0.1": 0.953, "+0.2": 0.863}, "percent_in_the_up_spin": 38, "conductivity_over_the_bulk's_if_all_states_had_one_lifetime": 0.461}}, "gap_eV": 0.08, "density_of_states_at_the_chemical_potential_per_eV_and_atom_of_the_conductor": 0.136, "the_bulk's_density_of_states": 0.034, "work_function_eV": 3.9, "excess_energy_eV_per_atom": 1.037, "excess_energy_per_nominal_surface_J_m2": 2.78, "moments_in_the_atoms'_spheres_muB": {"least": -0.06, "most": 0.33, "sum": 1.0}}, "PBEsol+SOC": {"no_result": "It's magnetic in PBEsol, and we added spin–orbit coupling only where there are no moments."}}, "agreement_on_the_conductance_per_area": {"[10-10]": {"range_across_methods_as_percent_of_their_mean": 135, "it_is": "above the bulk's in some methods, and below it in others"}}, "inside_the_wire": {"about": "In r²SCAN.", "a_bond_joins_atoms_of_the_ideal_cut_within_A": 2.67, "percent_of_the_bulk's_bonds_lost": 32, "mean_change_in_a_bond's_length_percent": -3.7, "widest_distance_across_between_nuclei_A": 6.4, "percent_of_atoms_that_lost_a_bond": 80}, "structure_in_r²SCAN": {"repeat_A": [[5.0874, 0.0, 0.0]], "currents'_directions": {"[10-10]": [1.0, 0.0, 0.0]}, "atoms_A": [["N", 1.677, 4.608, 7.59], ["Ta", -0.035, 3.089, 7.63], ["N", 4.336, 4.615, 9.086], ["Ta", 2.487, 3.1, 9.071], ["N", 4.294, 4.617, 6.193], ["Ta", 2.474, 3.062, 6.165], ["Ta", 0.035, 6.104, 7.626], ["Ta", 2.536, 6.109, 9.051], ["N", 1.646, 1.993, 7.625], ["Ta", 2.439, 6.059, 6.127], ["N", 4.13, 2.032, 9.407], ["N", 1.675, 4.61, 10.353], ["N", 4.114, 1.998, 5.861], ["Ta", 0.18, 3.162, 10.468], ["N", 1.6, 4.562, 4.873], ["Ta", 0.179, 3.063, 4.763], ["N", 1.744, 7.206, 7.58], ["Ta", 0.162, 6.003, 10.461], ["Ta", 0.029, 5.821, 4.806], ["N", 4.15, 7.187, 9.414]], "their_moments_muB": [0.01, -0.01, 0.01, 0.01, 0.0, -0.02, -0.12, 0.04, 0.0, 0.22, 0.02, -0.01, 0.0, 0.16, 0.0, -0.03, -0.01, 0.45, 0.27, 0.02]}, "notes_on_the_results": {"doubts": ["It has moments in r²SCAN, unlike the bulk in these runs. r²SCAN tends to overestimate a metal's moments, so they may be too large or spurious.", "In r²SCAN, PBEsol and RPBE it has a gap, so only thermal carriers conduct, and their number is very unsure, as these functionals usually underestimate gaps. The work function is then counted from within that gap."]}, "run_times": ["r²SCAN relaxation of a bulk crystal, in VASP, 2 runs (2 atoms): 12 to 44 s each on 16 vCPUs (AMD EPYC, Intel Xeon).", "r²SCAN bands of a bulk crystal, in VASP (2 atoms): 494 s on 16 vCPUs (AMD EPYC).", "PBEsol relaxation of a bulk crystal, in VASP, 2 runs (2 atoms): 13 to 15 s each on 16 vCPUs (Intel Xeon).", "PBEsol bands of a bulk crystal, in VASP (2 atoms): 133 s on 16 vCPUs (Intel Xeon).", "RPBE relaxation of a bulk crystal, in VASP, 2 runs (2 atoms): 20 to 30 s each on 16 vCPUs (AMD EPYC).", "RPBE bands of a bulk crystal, in VASP (2 atoms): 160 s on 16 vCPUs (AMD EPYC).", "PBEsol bands with spin–orbit coupling of a bulk crystal, in VASP (2 atoms): 772 s on 16 vCPUs (AMD EPYC).", "PBEsol relaxation of a wire, in VASP, 2 runs (20 atoms): 356 to 890 s each on 32 vCPUs (AMD EPYC).", "r²SCAN relaxation of a wire, in VASP, 2 runs (20 atoms): 382 to 692 s each on 32 vCPUs (AMD EPYC).", "r²SCAN single point of a wire, in VASP, 5 runs (20 atoms): 210 to 1,126 s each on 32 vCPUs (AMD EPYC, Intel Xeon).", "r²SCAN relaxation of a wire, in VASP, which ended unfinished (20 atoms): 841 s on 32 vCPUs (AMD EPYC).", "r²SCAN bands of a wire, in VASP (20 atoms): 1,731 s on 32 vCPUs (Intel Xeon).", "r²SCAN single point of a bulk crystal, in VASP (2 atoms): 357 s on 16 vCPUs (AMD EPYC).", "PBEsol bands of a wire, in VASP (20 atoms): 861 s on 32 vCPUs (AMD EPYC).", "PBEsol single point of a wire, in VASP (20 atoms): 192 s on 32 vCPUs (AMD EPYC).", "PBEsol single point of a bulk crystal, in VASP (2 atoms): 46 s on 16 vCPUs (Intel Xeon).", "RPBE bands of a wire, in VASP (20 atoms): 1,239 s on 32 vCPUs (AMD EPYC).", "RPBE single point of a wire, in VASP (20 atoms): 152 s on 32 vCPUs (AMD EPYC).", "RPBE single point of a bulk crystal, in VASP (2 atoms): 32 s on 16 vCPUs (Intel Xeon)."]}